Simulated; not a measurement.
{"formula": "Fe3Si", "space_group": "Fm-3m", "property": "sound speeds, the Debye temperature, and rough estimates of the thermal conductivity", "method": {"name": "Christoffel's equation for sound, starting from the crystal as relaxed in vdW-DF2", "program": "VASP 6.6.1", "run_in": "vdW-DF2", "by_quantity": ["Debye temperature, longitudinal speed of sound, transverse speed of sound: vdW-DF2, from the elastic constants"], "in_general": "The elastic constants, from strained cells in the ground state's own method, give the speeds and the Debye temperature. Cahill's model gives the conductivity of a glass, and Slack's formula a rough one for the crystal, with no scattering calculated and the anharmonicity guessed from Poisson's ratio. In our test on 51 measured crystals, with r²SCAN's elastic constants, Slack's was typically off by a factor of 2.6, either way. The ground state's own program gives the stresses. Our own scripts fit the elastic constants to them, and apply the published formulas."}, "structure": {"cell": {"a": 5.71}, "sites": [["Fe", "4a", 0, 0, 0], ["Fe", "8c", 0.25, 0.25, 0.25], ["Si", "4b", 0.5, 0.5, 0.5]], "relaxed_in": "vdW-DF2", "starting_structure": "a measured one from the Crystallography Open Database"}, "values": {"longitudinal_sound_speed_of_a_polycrystal_in_km/s": 6.42, "shear_sound_speed_of_a_polycrystal_in_km/s": 3.29, "Debye_mean_of_the_sound_speeds_in_km/s": 3.63, "highest_sound_speed_in_any_direction_in_km/s": 6.97, "lowest_sound_speed_in_any_direction_in_km/s": 2.42, "acoustic_impedance_of_a_polycrystal_in_MRayl": 44.8, "Debye_temperature_from_the_elastic_constants_in_K": 476, "least_lattice_thermal_conductivity_at_300_K_by_Cahill's_model_in_W/(m_K)": 1.17, "lattice_thermal_conductivity_at_300_K_by_Slack's_formula_in_W/(m_K)": null}, "notes_on_the_results": {"notes": ["Sound, from the elastic constants by VASP's vdW-DF2: in a polycrystal 6.42 km/s lengthwise and 3.29 in shear, from a bulk modulus of 187 GPa, a shear modulus of 75.7 GPa and a density of 6.98 g/cm³. Its acoustic impedance is 44.8 MRayl.", "The three waves' speeds in km/s are 5.88, 4.05 and 4.05 along a. Over all directions they range from 2.42 to 6.97.", "Debye temperature: 476 K, from a mean speed of 3.63 km/s, which is over the single crystal's directions and weights the slowest waves most.", "Cahill's model gives 1.17 W/(m K) at 300 K for the conductivity that its lattice would have as a glass, which is roughly the least that it could have.", "In vdW-DF2 it is a metal, whose electrons carry and scatter heat, so Slack's estimate is left out."]}, "run_times": {"this_calculation": ["The learned potential PET-OMat, finite-difference Hessian to precondition DFT's relaxation, 3 runs (4 atoms): 1 to 8 s each on 4 vCPUs (AMD EPYC), summing to 16 s.", "VASP, vdW-DF2 relaxation in a fixed cell for the elastic constants, 3 runs (4 atoms, 18×18×18 k-mesh, spin-polarised): from 2.2 min (1 step) to 20 min (3 steps) on 16 vCPUs, summing to 37 min.", "Together these used 9.8 vCPU-hours."]}}